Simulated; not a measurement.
{"material": "TiB on InGaP₂(001)", "family": "metallic compounds on III–V and II–VI semiconductors", "design": {"semiconductor": "InGaP2", "face": "(001)", "contact": "TiB"}, "name": "TiB on InGaP₂(001)", "semiconductor": "InGaP2", "semiconductor_face": "(001)", "contact": "TiB", "contact_structure": "relaxed from COD 9008946", "contact_space_group": "Pnma", "spin": "none, so any magnetic order is left out", "terminating_element": null, "segregated_element": null, "method": "Periodic cells of alternating semiconductor and contact, each with two interfaces and its own orientation of the contact, which takes the strain. The learned potential PET-MAD chose each cell's endings and arrangement. Our DFT code then relaxed all but the semiconductor's middle in r²SCAN (PAW, 480 eV). A barrier joins r²SCAN's Fermi level to the bulk's HSE06 band edges through the electrostatic potential in that middle, with spin–orbit coupling in the valence edge. It and the interface energy are means of the cell's two interfaces. The interface energy is against the bulk semiconductor and the strained contact, whose strain energy is the learned potential's, at the chemical potentials given, which are in the middle of any range that is left free, and against the pure element for any added atoms. That with no reservoir has each cell at the potentials that favour it least, of those that the two crystals allow with the difference between the two mixed elements held as given. A relaxation has settled once its forces are under 0.12 eV/Å and the next step promises under 0.03 eV, or once they are under 0.35 eV/Å and two steps have gained under 0.03 eV.", "check_against_measurements": {"summary": "This method failed its comparison with measurements on such contacts. Against 47 published barriers of cleanly laid contacts on III–V crystals, nearly all pure metals and two on an antimony-covered face, it was 0.30 eV off (root mean square), and 0.19 eV too low on average. The difference between two contacts on one crystal was 0.22 eV off, which is worse than the 0.17 eV of predicting none, though the difference between two semiconductors under one metal did beat that. These compounds, the ordered alloys and interface energies are unchecked. So these values are this method's, and aren't known to be a real contact's.", "properties": {}}, "notes": ["every interface is clean and at 0 K; the search lets the outer 3 to 4 Å of each crystal mix, which for a reactive metal can take up most or all of the contact, as that may be only 11 Å thick", "the search is short and can miss the lowest arrangement, and the barriers have no image lowering or band bending", "the k-mesh is shifted to leave out the zone's centre, so states at a band's very edge aren't sampled; a negative barrier means that the Fermi level lies in the band, and its size is rough", "VASP supplied the band edges' small steps from the k-mesh to the true extrema, and the spin–orbit shift", "the two mixed elements' chemical potentials differ as the energies of formation of InP and GaP do, or as nearly as the contact allows", "InGaP₂ is an ordered crystal, which stands for the alloy with equal parts"], "caution": "Some of these results are doubtful; see the notes after them.", "electron_barrier_eV": 0.68, "hole_barrier_eV": 1.06, "hse06_band_gap_eV": 1.73, "interface_energy_J_per_m2": 0.72, "interface_energy_with_no_reservoir_J_per_m2": 1.8, "values_are": "means over the cells", "cells_without_a_result": 0, "barrier_standard_error_eV": 0.2, "barrier_standard_error_is": "from the difference between a cell's two interfaces", "chemical_potentials_against_the_elements_eV": {"In": -0.35, "Ga": -0.64, "P": -0.35, "Ti": -0.9, "B": -0.9}, "cells": [{"contact_face": "(101)", "contact_strains_percent": [5.1, -1.5], "area_angstrom2": 96.1, "formula": "B48Ga24In24P55Ti59", "electron_barrier_eV": 0.55, "hole_barrier_eV": 1.19, "interface_energy_J_per_m2": 0.59, "rough_electron_barriers_at_the_semiconductors_upper_and_lower_faces_from_the_field_in_its_middle_eV": [0.29, 0.8], "k_mesh": [4, 2, 1], "largest_force_eV_per_angstrom": 0.074, "relaxation_settled": true, "thickest_mixed_layer_angstrom": 1.7, "contact_atoms": 107, "contact_atoms_over_3.6_angstrom_from_the_semiconductors": 62, "structure_from_the_learned_potential": {"lattice_angstrom": [[8.004, 0.0, 0.0], [0.0, 12.006, 0.0], [-1.079, 5.816, 36.659]], "species": ["Ti", "Ti", "Ti", "Ti", "B", "B", "B", "B", "B", "B", "B", "B", "B", "B", "B", "B", "B", "B", "B", "B", "Ti", "Ti", "Ti", "Ti", "Ti", "Ti", "Ti", "Ti", "Ti", "Ti", "Ti", "Ti", "P", "P", "Ti", "Ti", "P", "P", "P", "P", "In", "In", "In", "In", "In", "In", "P", "P", "P", "P", "P", "P", "Ga", "Ga", "Ga", "Ga", "Ga", "Ga", "P", "P", "P", "P", "P", "P", "In", "In", "In", "In", "In", "In", "P", "P", "P", "P", "P", "P", "Ga", "Ga", "Ga", "Ga", "Ga", "Ga", "P", "P", "P", "P", "P", "P", "In", "In", "In", "In", "In", "In", "P", "P", "P", "P", "P", "P", "Ga", "Ga", "Ga", "Ga", "Ga", "Ga", "P", "P", "P", "P", "P", "P", "In", "In", "In", "In", "In", "In", "P", "P", "P", "P", "P", "P", "Ga", "Ga", "Ga", "Ga", "Ga", "Ga", "Ti", "P", "P", "P", "P", "P", "P", "P", "Ti", "Ti", "Ti", "Ti", "Ti", "Ti", "Ti", "Ti", "Ti", "Ti", "Ti", "Ti", "B", "B", "B", "B", "B", "B", "B", "B", "B", "B", "B", "B", "B", "B", "B", "B", "Ti", "Ti", "Ti", "Ti", "Ti", "Ti", "Ti", "Ti", "Ti", "Ti", "Ti", "Ti", "Ti", "Ti", "Ti", "Ti", "B", "B", "B", "B", "B", "B", "B", "B", "B", "B", "B", "B", "B", "B", "B", "B", "Ti", "Ti", "Ti", "Ti", "Ti", "Ti", "Ti", "Ti", "Ti", "Ti", "Ti", "Ti"], "cartesian_positions_angstrom": [[5.258, 1.704, -15.227], [5.239, 7.712, -15.242], [5.239, 4.709, -15.231], [5.239, 10.697, -15.214], [7.083, 6.192, -15.073], [7.121, 9.213, -15.06], [7.108, 0.228, -15.04], [7.124, 3.199, -15.009], [2.824, 7.713, -14.778], [2.859, 4.698, -14.762], [2.858, 1.705, -14.738], [2.858, 10.706, -14.711], [3.615, 9.18, -14.249], [3.686, 3.214, -14.234], [3.712, 0.192, -14.218], [3.638, 6.233, -14.231], [7.361, 10.735, -14.201], [7.375, 7.696, -14.196], [7.407, 1.682, -14.062], [7.37, 4.716, -14.077], [1.226, 6.158, -13.995], [1.214, 3.204, -13.801], [1.284, 0.196, -13.799], [1.204, 9.26, -13.811], [6.043, 3.164, -12.961], [5.983, 6.279, -12.928], [6.191, 9.206, -12.91], [5.996, 0.204, -12.87], [3.42, 1.731, -12.511], [3.454, 4.77, -12.502], [3.659, 10.616, -12.474], [2.989, 7.681, -12.41], [0.137, 7.526, -12.283], [7.924, 10.845, -12.272], [0.25, 1.51, -11.667], [0.018, 5.003, -11.651], [1.819, 3.41, -11.368], [2.153, 0.022, -11.257], [4.991, 8.102, -11.177], [5.515, 4.553, -11.122], [5.666, 1.736, -10.312], [2.06, 9.491, -10.07], [5.809, 10.495, -10.076], [2.323, 6.319, -9.99], [5.949, 6.429, -9.467], [2.087, 1.817, -9.314], [7.945, 9.987, -8.594], [0.19, 6.01, -8.459], [7.761, 1.921, -8.485], [3.942, 10.035, -8.316], [4.227, 2.0, -8.188], [3.94, 6.066, -8.067], [-0.039, -0.09, -7.129], [-0.004, 3.985, -7.142], [0.011, 8.079, -7.114], [3.999, 11.939, -6.949], [4.046, 4.027, -6.911], [4.002, 8.12, -6.913], [6.027, -0.026, -5.712], [6.076, 4.005, -5.708], [6.053, 8.01, -5.718], [1.947, 12.013, -5.741], [1.974, 3.976, -5.742], [1.959, 8.035, -5.707], [6.003, 10.005, -4.164], [6.003, 2.001, -4.164], [6.003, 6.003, -4.164], [2.001, 10.005, -4.164], [2.001, 2.001, -4.164], [2.001, 6.003, -4.164], [8.004, 10.005, -2.616], [0.0, 2.001, -2.616], [0.0, 6.003, -2.616], [4.002, 10.005, -2.616], [4.002, 2.001, -2.616], [4.002, 6.003, -2.616], [0.0, 0.0, -1.308], [0.0, 4.002, -1.308], [0.0, 8.004, -1.308], [4.002, 12.006, -1.308], [4.002, 4.002, -1.308], [4.002, 8.004, -1.308], [6.003, 0.0, 0.0], [6.003, 4.002, 0.0], [6.003, 8.004, 0.0], [2.001, 12.006, 0.0], [2.001, 4.002, 0.0], [2.001, 8.004, 0.0], [6.003, 10.005, 1.549], [6.003, 2.001, 1.549], [6.003, 6.003, 1.549], [2.001, 10.005, 1.549], [2.001, 2.001, 1.549], [2.001, 6.003, 1.549], [8.004, 10.005, 3.098], [0.0, 2.001, 3.098], [0.0, 6.003, 3.098], [4.002, 10.005, 3.098], [4.002, 2.001, 3.098], [4.002, 6.003, 3.098], [0.0, 0.0, 4.406], [0.0, 4.002, 4.406], [0.0, 8.004, 4.406], [4.002, 12.006, 4.406], [4.002, 4.002, 4.406], [4.002, 8.004, 4.406], [6.009, -0.003, 5.647], [6.007, 4.042, 5.748], [6.008, 7.959, 5.747], [1.997, 12.001, 5.725], [1.997, 3.974, 5.746], [1.996, 8.017, 5.75], [6.032, 10.027, 7.168], [6.033, 1.976, 7.167], [1.946, 5.993, 7.249], [1.992, 10.025, 7.296], [2.004, 1.972, 7.298], [5.97, 6.002, 7.372], [4.082, 10.055, 8.73], [4.091, 1.939, 8.739], [7.95, 1.92, 8.793], [7.943, 10.059, 8.802], [3.884, 5.99, 8.968], [8.022, 5.988, 9.004], [4.024, 8.14, 10.082], [4.161, 11.996, 10.102], [4.046, 3.851, 10.099], [7.834, 3.801, 10.189], [7.994, 11.997, 10.192], [7.822, 8.179, 10.208], [1.722, 6.005, 10.943], [1.995, 8.555, 11.304], [1.992, 3.46, 11.308], [2.097, 0.008, 11.331], [5.876, 7.963, 11.603], [5.924, 3.953, 11.635], [6.244, 11.981, 11.83], [7.924, 6.018, 12.638], [4.331, 6.013, 12.792], [4.077, 9.013, 12.863], [4.07, 0.017, 12.86], [4.057, 3.037, 12.874], [1.663, 10.449, 13.209], [1.666, 1.587, 13.209], [1.764, 7.468, 13.432], [1.76, 4.57, 13.432], [6.46, 1.533, 13.98], [6.464, 10.511, 14.009], [6.498, 7.509, 14.092], [6.498, 4.531, 14.094], [0.336, 0.019, 14.432], [0.328, 9.011, 14.481], [0.328, 3.03, 14.482], [0.371, 6.02, 14.59], [4.022, 1.519, 14.553], [4.026, 7.506, 14.572], [4.021, 10.524, 14.553], [4.026, 4.535, 14.58], [4.866, 9.022, 15.048], [4.866, 3.018, 15.053], [4.862, 0.018, 15.046], [4.887, 6.021, 15.077], [0.559, 1.514, 15.312], [0.561, 10.529, 15.315], [0.574, 7.545, 15.44], [0.572, 4.495, 15.441], [2.429, 0.017, 15.542], [2.444, 3.008, 15.587], [2.446, 9.032, 15.585], [2.479, 6.021, 15.648], [7.102, 9.038, 16.459], [7.105, 0.016, 16.425], [7.1, 3.0, 16.455], [7.095, 6.02, 16.492], [4.599, 10.523, 16.856], [4.598, 1.516, 16.858], [4.612, 4.518, 16.879], [4.611, 7.525, 16.876], [1.304, 10.525, 17.776], [1.303, 1.512, 17.777], [1.303, 4.517, 17.809], [1.305, 7.524, 17.807], [3.174, 9.024, 18.026], [3.168, 0.018, 18.016], [3.173, 3.019, 18.028], [3.176, 6.021, 18.042], [6.878, 10.525, 18.222], [6.875, 1.513, 18.218], [6.876, 4.518, 18.247], [6.88, 7.525, 18.249], [7.718, 9.024, 18.723], [7.712, 0.013, 18.702], [7.717, 3.015, 18.718], [7.717, 6.023, 18.741], [3.436, 10.524, 18.958], [3.437, 1.516, 18.963], [3.443, 4.517, 18.978], [3.445, 7.524, 18.976], [5.301, 9.024, 19.206], [5.294, 0.012, 19.194], [5.299, 3.013, 19.204], [5.302, 6.024, 19.213], [2.014, 9.019, 20.12], [2.0, 0.014, 20.107], [2.004, 3.018, 20.12], [2.018, 6.02, 20.141], [7.482, 10.502, 20.487], [7.498, 1.518, 20.466], [7.52, 4.528, 20.497], [7.505, 7.526, 20.52]]}, "structure_relaxed_in_r2scan": {"lattice_angstrom": [[8.004, 0.0, 0.0], [0.0, 12.006, 0.0], [-1.079, 5.81, 36.651]], "species": ["Ti", "Ti", "Ti", "Ti", "B", "B", "B", "B", "B", "B", "B", "B", "B", "B", "B", "B", "B", "B", "B", "B", "Ti", "Ti", "Ti", "Ti", "Ti", "Ti", "Ti", "Ti", "Ti", "Ti", "Ti", "Ti", "P", "P", "Ti", "Ti", "P", "P", "P", "P", "In", "In", "In", "In", "In", "In", "P", "P", "P", "P", "P", "P", "Ga", "Ga", "Ga", "Ga", "Ga", "Ga", "P", "P", "P", "P", "P", "P", "In", "In", "In", "In", "In", "In", "P", "P", "P", "P", "P", "P", "Ga", "Ga", "Ga", "Ga", "Ga", "Ga", "P", "P", "P", "P", "P", "P", "In", "In", "In", "In", "In", "In", "P", "P", "P", "P", "P", "P", "Ga", "Ga", "Ga", "Ga", "Ga", "Ga", "P", "P", "P", "P", "P", "P", "In", "In", "In", "In", "In", "In", "P", "P", "P", "P", "P", "P", "Ga", "Ga", "Ga", "Ga", "Ga", "Ga", "Ti", "P", "P", "P", "P", "P", "P", "P", "Ti", "Ti", "Ti", "Ti", "Ti", "Ti", "Ti", "Ti", "Ti", "Ti", "Ti", "Ti", "B", "B", "B", "B", "B", "B", "B", "B", "B", "B", "B", "B", "B", "B", "B", "B", "Ti", "Ti", "Ti", "Ti", "Ti", "Ti", "Ti", "Ti", "Ti", "Ti", "Ti", "Ti", "Ti", "Ti", "Ti", "Ti", "B", "B", "B", "B", "B", "B", "B", "B", "B", "B", "B", "B", "B", "B", "B", "B", "Ti", "Ti", "Ti", "Ti", "Ti", "Ti", "Ti", "Ti", "Ti", "Ti", "Ti", "Ti"], "cartesian_positions_angstrom": [[5.266, 1.714, -15.217], [5.226, 7.731, -15.22], [5.24, 4.708, -15.216], [5.238, 10.708, -15.197], [7.085, 6.203, -15.056], [7.126, 9.222, -15.026], [7.118, 0.234, -15.016], [7.129, 3.209, -14.994], [2.8, 7.715, -14.785], [2.851, 4.706, -14.766], [2.868, 1.713, -14.731], [2.859, 10.719, -14.711], [3.602, 9.191, -14.25], [3.681, 3.222, -14.25], [3.707, 0.206, -14.225], [3.636, 6.233, -14.239], [7.371, 10.745, -14.179], [7.356, 7.699, -14.174], [7.412, 1.701, -14.051], [7.371, 4.721, -14.066], [1.226, 6.167, -13.959], [1.224, 3.23, -13.81], [1.291, 0.214, -13.802], [1.204, 9.249, -13.784], [6.055, 3.171, -12.939], [5.949, 6.268, -12.936], [6.188, 9.216, -12.881], [5.996, 0.224, -12.858], [3.418, 1.754, -12.523], [3.444, 4.756, -12.52], [3.63, 10.62, -12.499], [3.103, 7.686, -12.438], [0.098, 7.524, -12.26], [7.932, 10.852, -12.268], [0.211, 1.547, -11.62], [-0.016, 5.003, -11.614], [1.79, 3.443, -11.368], [2.187, 0.068, -11.247], [5.023, 8.125, -11.108], [5.482, 4.57, -11.12], [5.629, 1.613, -10.337], [2.027, 9.501, -10.127], [5.83, 10.522, -10.063], [2.321, 6.323, -10.042], [5.956, 6.41, -9.445], [2.076, 1.85, -9.329], [7.954, 9.979, -8.571], [0.204, 5.999, -8.448], [7.749, 1.92, -8.476], [3.923, 10.029, -8.341], [4.226, 1.987, -8.212], [3.918, 6.052, -8.076], [-0.034, -0.086, -7.133], [0.001, 3.967, -7.144], [0.014, 8.067, -7.119], [3.99, 11.931, -6.965], [4.047, 4.014, -6.923], [3.994, 8.116, -6.931], [6.02, -0.024, -5.71], [6.073, 4.005, -5.705], [6.046, 8.009, -5.718], [1.948, 12.013, -5.731], [1.978, 3.976, -5.734], [1.958, 8.032, -5.698], [6.003, 10.005, -4.164], [6.003, 2.001, -4.164], [6.003, 6.003, -4.164], [2.001, 10.005, -4.164], [2.001, 2.001, -4.164], [2.001, 6.003, -4.164], [8.004, 10.005, -2.616], [0.0, 2.001, -2.616], [0.0, 6.003, -2.616], [4.002, 10.005, -2.616], [4.002, 2.001, -2.616], [4.002, 6.003, -2.616], [0.0, 0.0, -1.308], [0.0, 4.002, -1.308], [0.0, 8.004, -1.308], [4.002, 12.006, -1.308], [4.002, 4.002, -1.308], [4.002, 8.004, -1.308], [6.003, 0.0, 0.0], [6.003, 4.002, 0.0], [6.003, 8.004, 0.0], [2.001, 12.006, 0.0], [2.001, 4.002, 0.0], [2.001, 8.004, 0.0], [6.003, 10.005, 1.549], [6.003, 2.001, 1.549], [6.003, 6.003, 1.549], [2.001, 10.005, 1.549], [2.001, 2.001, 1.549], [2.001, 6.003, 1.549], [8.004, 10.005, 3.098], [0.0, 2.001, 3.098], [0.0, 6.003, 3.098], [4.002, 10.005, 3.098], [4.002, 2.001, 3.098], [4.002, 6.003, 3.098], [0.0, 0.0, 4.406], [0.0, 4.002, 4.406], [0.0, 8.004, 4.406], [4.002, 12.006, 4.406], [4.002, 4.002, 4.406], [4.002, 8.004, 4.406], [6.007, -0.002, 5.65], [6.002, 4.045, 5.739], [6.003, 7.96, 5.739], [1.99, 11.999, 5.722], [1.999, 3.971, 5.725], [1.997, 8.016, 5.73], [6.021, 10.022, 7.176], [6.028, 1.982, 7.173], [1.961, 5.988, 7.243], [1.974, 10.015, 7.3], [1.991, 1.975, 7.301], [5.966, 6.004, 7.385], [4.06, 10.066, 8.726], [4.076, 1.94, 8.732], [7.942, 1.926, 8.8], [7.929, 10.033, 8.81], [3.888, 6.0, 8.963], [8.041, 5.975, 8.932], [3.982, 8.161, 10.112], [4.138, 12.002, 10.114], [4.023, 3.848, 10.119], [7.819, 3.826, 10.187], [7.975, 11.984, 10.204], [7.783, 8.127, 10.202], [1.665, 6.052, 11.008], [1.963, 8.569, 11.325], [1.988, 3.493, 11.316], [2.079, 0.022, 11.33], [5.85, 7.909, 11.614], [5.916, 3.964, 11.656], [6.222, 11.967, 11.851], [7.923, 6.029, 12.663], [4.34, 6.012, 12.84], [4.091, 9.001, 12.894], [4.049, 0.017, 12.895], [4.064, 3.05, 12.901], [1.68, 10.448, 13.231], [1.686, 1.591, 13.235], [1.776, 7.458, 13.454], [1.768, 4.59, 13.452], [6.496, 1.515, 14.057], [6.494, 10.533, 14.075], [6.521, 7.525, 14.126], [6.526, 4.521, 14.129], [0.354, 0.02, 14.453], [0.347, 9.016, 14.502], [0.349, 3.027, 14.501], [0.389, 6.024, 14.614], [4.048, 1.518, 14.602], [4.061, 7.509, 14.613], [4.043, 10.525, 14.605], [4.06, 4.532, 14.62], [4.874, 9.022, 15.064], [4.872, 3.02, 15.071], [4.869, 0.019, 15.065], [4.916, 6.022, 15.097], [0.584, 1.516, 15.348], [0.584, 10.528, 15.35], [0.595, 7.541, 15.47], [0.594, 4.504, 15.468], [2.439, 0.017, 15.55], [2.454, 3.005, 15.596], [2.455, 9.037, 15.597], [2.501, 6.023, 15.66], [7.125, 9.036, 16.48], [7.126, 0.02, 16.447], [7.123, 3.006, 16.474], [7.112, 6.022, 16.504], [4.626, 10.521, 16.877], [4.627, 1.522, 16.882], [4.63, 4.513, 16.896], [4.628, 7.53, 16.891], [1.327, 10.533, 17.79], [1.324, 1.511, 17.785], [1.321, 4.52, 17.821], [1.318, 7.522, 17.82], [3.189, 9.023, 18.033], [3.184, 0.019, 18.028], [3.189, 3.019, 18.034], [3.191, 6.02, 18.05], [6.892, 10.529, 18.242], [6.896, 1.513, 18.243], [6.892, 4.519, 18.267], [6.892, 7.525, 18.266], [7.731, 9.026, 18.735], [7.737, 0.017, 18.722], [7.734, 3.016, 18.732], [7.733, 6.023, 18.75], [3.451, 10.524, 18.968], [3.453, 1.518, 18.974], [3.457, 4.518, 18.986], [3.458, 7.523, 18.986], [5.306, 9.03, 19.212], [5.301, 0.016, 19.199], [5.307, 3.019, 19.211], [5.313, 6.018, 19.226], [2.022, 9.015, 20.114], [2.009, 0.023, 20.108], [2.017, 3.024, 20.122], [2.026, 6.022, 20.135], [7.483, 10.507, 20.496], [7.506, 1.523, 20.493], [7.522, 4.518, 20.506], [7.498, 7.535, 20.517]]}}, {"contact_face": "(100)", "contact_strains_percent": [-1.8, -2.1], "area_angstrom2": 80.1, "formula": "B48Ga20In20P47Ti62", "electron_barrier_eV": 0.74, "hole_barrier_eV": 0.99, "interface_energy_J_per_m2": 0.96, "rough_electron_barriers_at_the_semiconductors_upper_and_lower_faces_from_the_field_in_its_middle_eV": [0.4, 1.09], "k_mesh": [4, 4, 1], "largest_force_eV_per_angstrom": 0.1, "relaxation_settled": true, "thickest_mixed_layer_angstrom": 1.6, "contact_atoms": 110, "contact_atoms_over_3.6_angstrom_from_the_semiconductors": 74, "structure_from_the_learned_potential": {"lattice_angstrom": [[4.002, 8.004, 0.0], [-8.004, 4.002, 0.0], [-1.998, 4.601, 39.116]], "species": ["Ti", "Ti", "Ti", "Ti", "Ti", "Ti", "B", "B", "B", "B", "B", "B", "B", "B", "B", "B", "B", "B", "Ti", "Ti", "Ti", "Ti", "Ti", "Ti", "Ti", "Ti", "Ti", "Ti", "Ti", "Ti", "P", "P", "P", "P", "P", "P", "P", "In", "In", "In", "In", "In", "P", "P", "P", "P", "P", "Ga", "Ga", "Ga", "Ga", "Ga", "P", "P", "P", "P", "P", "In", "In", "In", "In", "In", "P", "P", "P", "P", "P", "Ga", "Ga", "Ga", "Ga", "Ga", "P", "P", "P", "P", "P", "In", "In", "In", "In", "In", "P", "P", "P", "P", "P", "Ga", "Ga", "Ga", "Ga", "Ga", "P", "P", "P", "P", "P", "In", "In", "In", "In", "In", "P", "P", "P", "P", "P", "Ga", "Ga", "Ti", "Ga", "Ti", "Ga", "Ga", "P", "P", "P", "P", "P", "Ti", "Ti", "Ti", "Ti", "Ti", "Ti", "Ti", "Ti", "Ti", "Ti", "Ti", "Ti", "B", "B", "B", "B", "B", "B", "B", "B", "B", "B", "B", "B", "Ti", "Ti", "Ti", "Ti", "Ti", "Ti", "Ti", "Ti", "Ti", "Ti", "Ti", "Ti", "B", "B", "B", "B", "B", "B", "B", "B", "B", "B", "B", "B", "Ti", "Ti", "Ti", "Ti", "Ti", "Ti", "Ti", "Ti", "Ti", "Ti", "Ti", "Ti", "B", "B", "B", "B", "B", "B", "B", "B", "B", "B", "B", "B", "Ti", "Ti", "Ti", "Ti", "Ti", "Ti"], "cartesian_positions_angstrom": [[-1.586, 9.354, -16.067], [-3.593, 5.349, -16.058], [-6.267, 6.685, -16.04], [-0.92, 4.015, -16.039], [-4.274, 10.689, -16.037], [1.085, 8.01, -16.032], [-4.641, 3.256, -15.136], [-2.638, 7.243, -15.137], [-1.962, 1.927, -15.121], [-5.314, 8.596, -15.111], [-7.31, 4.589, -15.102], [0.041, 5.936, -15.103], [-1.701, 5.79, -14.738], [-2.372, 11.125, -14.727], [0.292, 9.795, -14.73], [-4.379, 7.115, -14.728], [2.965, 8.448, -14.709], [0.955, 4.458, -14.704], [-3.364, 9.054, -14.038], [-5.377, 5.057, -13.965], [-2.75, 3.737, -13.968], [-0.742, 7.768, -13.964], [-0.065, 2.389, -13.901], [1.937, 6.383, -13.83], [1.599, 9.079, -12.98], [-3.046, 6.364, -12.958], [-5.773, 7.703, -12.956], [-1.093, 10.417, -12.942], [-0.452, 5.073, -12.936], [-3.733, 11.679, -12.905], [-6.68, 5.641, -11.977], [-4.425, 9.439, -11.958], [-1.441, 3.117, -11.956], [-4.064, 4.375, -11.944], [-2.129, 8.377, -11.931], [0.361, 7.127, -11.902], [2.394, 7.554, -11.18], [-1.962, 5.935, -10.218], [-2.09, 10.442, -10.11], [-1.996, 1.827, -9.773], [-6.026, 6.594, -9.696], [2.024, 5.45, -9.569], [-3.905, 6.012, -8.426], [-0.108, 10.022, -8.425], [-0.128, 6.001, -8.333], [-3.881, 9.996, -8.275], [-0.012, 1.998, -8.25], [-4.004, 4.019, -7.093], [-3.901, 7.966, -7.018], [0.01, -0.025, -6.979], [-0.071, 4.028, -6.971], [-0.028, 8.021, -7.069], [-5.974, 4.006, -5.718], [2.02, 4.004, -5.75], [1.977, 8.004, -5.732], [-2.056, 4.001, -5.698], [-1.96, 7.999, -5.684], [-2.001, 10.005, -4.164], [-6.003, 6.003, -4.164], [2.001, 6.003, -4.164], [-2.001, 2.001, -4.164], [-2.001, 6.003, -4.164], [0.0, 10.005, -2.616], [-4.002, 6.003, -2.616], [-4.002, 10.005, -2.616], [0.0, 2.001, -2.616], [0.0, 6.003, -2.616], [-4.002, 4.002, -1.308], [-4.002, 8.004, -1.308], [0.0, 0.0, -1.308], [0.0, 4.002, -1.308], [0.0, 8.004, -1.308], [-6.003, 4.002, 0.0], [2.001, 4.002, 0.0], [2.001, 8.004, 0.0], [-2.001, 4.002, 0.0], [-2.001, 8.004, 0.0], [-2.001, 10.005, 1.549], [-6.003, 6.003, 1.549], [2.001, 6.003, 1.549], [-2.001, 2.001, 1.549], [-2.001, 6.003, 1.549], [0.0, 10.005, 3.098], [-4.002, 6.003, 3.098], [-4.002, 10.005, 3.098], [0.0, 2.001, 3.098], [0.0, 6.003, 3.098], [-4.002, 4.002, 4.406], [-4.002, 8.004, 4.406], [0.0, 0.0, 4.406], [0.0, 4.002, 4.406], [0.0, 8.004, 4.406], [-6.008, 4.032, 5.742], [2.017, 3.96, 5.73], [2.001, 7.999, 5.719], [-2.007, 4.025, 5.707], [-2.008, 7.928, 5.722], [2.135, 5.98, 7.214], [-1.904, 9.958, 7.165], [-2.108, 2.021, 7.211], [-2.062, 5.96, 7.342], [-5.975, 6.014, 7.362], [-0.113, 2.118, 8.727], [0.086, 6.067, 8.809], [-4.025, 2.145, 8.862], [-3.839, 9.909, 8.88], [-4.023, 5.976, 8.993], [0.091, 8.115, 9.964], [-0.346, 4.067, 9.995], [-2.01, 10.805, 10.463], [-3.661, 7.806, 10.504], [2.39, 5.799, 10.576], [0.134, 0.966, 10.761], [-4.314, 5.139, 11.301], [1.41, 3.736, 11.53], [-1.996, 4.271, 11.695], [1.653, 7.772, 11.773], [-1.214, 8.904, 11.819], [-3.769, 10.339, 12.016], [-2.184, 6.833, 12.87], [-1.395, 1.79, 12.915], [-4.053, 3.001, 12.927], [-6.657, 4.358, 12.932], [-4.713, 8.241, 12.953], [0.522, 5.612, 12.949], [0.248, 8.332, 13.828], [2.903, 7.014, 13.871], [-2.389, 9.66, 13.876], [0.941, 2.99, 13.897], [-4.397, 5.659, 14.013], [-1.726, 4.336, 14.09], [-0.045, 1.044, 14.692], [1.958, 5.061, 14.704], [-0.721, 6.397, 14.704], [-2.714, 2.367, 14.716], [-3.364, 7.719, 14.715], [-5.375, 3.701, 14.729], [-1.639, 7.858, 15.072], [1.023, 6.547, 15.071], [-4.299, 9.213, 15.086], [-6.306, 5.193, 15.102], [-0.964, 2.511, 15.104], [-3.649, 3.838, 15.117], [2.069, 8.608, 16.004], [-3.265, 11.277, 16.008], [-0.597, 9.933, 16.012], [-5.265, 7.288, 16.024], [0.097, 4.619, 16.038], [-2.597, 5.966, 16.058], [-2.928, 8.618, 16.898], [-4.932, 4.612, 16.917], [2.409, 5.955, 16.889], [0.41, 1.944, 16.899], [-0.259, 7.282, 16.894], [-2.254, 3.275, 16.913], [-3.969, 6.534, 17.835], [-1.967, 10.533, 17.82], [1.37, 3.865, 17.828], [3.37, 7.868, 17.817], [-1.297, 5.2, 17.838], [0.7, 9.198, 17.818], [-3.708, 10.389, 18.183], [-5.708, 6.387, 18.19], [1.629, 7.721, 18.182], [-0.371, 3.717, 18.19], [-1.04, 9.052, 18.186], [-3.041, 5.048, 18.195], [-4.748, 8.308, 19.102], [-6.75, 4.302, 19.101], [0.589, 5.64, 19.101], [-1.413, 1.633, 19.1], [-2.078, 6.974, 19.104], [-4.082, 2.967, 19.104], [-2.413, 9.639, 19.992], [-4.414, 5.636, 19.996], [2.922, 6.972, 19.988], [0.922, 2.97, 19.994], [0.254, 8.306, 19.991], [-1.747, 4.303, 19.997], [-3.371, 7.718, 20.908], [-5.372, 3.715, 20.908], [1.963, 5.049, 20.903], [-0.039, 1.044, 20.902], [-0.705, 6.385, 20.909], [-2.708, 2.38, 20.908], [-4.299, 9.199, 21.268], [-6.299, 5.195, 21.268], [1.034, 6.532, 21.27], [-0.968, 2.529, 21.266], [-1.632, 7.868, 21.274], [-3.634, 3.862, 21.278], [-5.253, 7.279, 22.186], [-3.25, 11.28, 22.188], [0.072, 4.615, 22.189], [2.074, 8.617, 22.188], [-2.59, 5.945, 22.197], [-0.592, 9.948, 22.204]]}, "structure_relaxed_in_r2scan": {"lattice_angstrom": [[4.002, 8.004, 0.0], [-8.004, 4.002, 0.0], [-2.002, 4.605, 39.137]], "species": ["Ti", "Ti", "Ti", "Ti", "Ti", "Ti", "B", "B", "B", "B", "B", "B", "B", "B", "B", "B", "B", "B", "Ti", "Ti", "Ti", "Ti", "Ti", "Ti", "Ti", "Ti", "Ti", "Ti", "Ti", "Ti", "P", "P", "P", "P", "P", "P", "P", "In", "In", "In", "In", "In", "P", "P", "P", "P", "P", "Ga", "Ga", "Ga", "Ga", "Ga", "P", "P", "P", "P", "P", "In", "In", "In", "In", "In", "P", "P", "P", "P", "P", "Ga", "Ga", "Ga", "Ga", "Ga", "P", "P", "P", "P", "P", "In", "In", "In", "In", "In", "P", "P", "P", "P", "P", "Ga", "Ga", "Ga", "Ga", "Ga", "P", "P", "P", "P", "P", "In", "In", "In", "In", "In", "P", "P", "P", "P", "P", "Ga", "Ga", "Ti", "Ga", "Ti", "Ga", "Ga", "P", "P", "P", "P", "P", "Ti", "Ti", "Ti", "Ti", "Ti", "Ti", "Ti", "Ti", "Ti", "Ti", "Ti", "Ti", "B", "B", "B", "B", "B", "B", "B", "B", "B", "B", "B", "B", "Ti", "Ti", "Ti", "Ti", "Ti", "Ti", "Ti", "Ti", "Ti", "Ti", "Ti", "Ti", "B", "B", "B", "B", "B", "B", "B", "B", "B", "B", "B", "B", "Ti", "Ti", "Ti", "Ti", "Ti", "Ti", "Ti", "Ti", "Ti", "Ti", "Ti", "Ti", "B", "B", "B", "B", "B", "B", "B", "B", "B", "B", "B", "B", "Ti", "Ti", "Ti", "Ti", "Ti", "Ti"], "cartesian_positions_angstrom": [[-1.586, 9.348, -16.091], [-3.59, 5.34, -16.085], [-6.27, 6.676, -16.062], [-0.918, 4.008, -16.064], [-4.27, 10.68, -16.06], [1.085, 8.005, -16.054], [-4.637, 3.253, -15.152], [-2.636, 7.24, -15.154], [-1.96, 1.924, -15.133], [-5.311, 8.594, -15.127], [-7.305, 4.587, -15.12], [0.041, 5.932, -15.116], [-1.704, 5.78, -14.75], [-2.375, 11.115, -14.74], [0.293, 9.788, -14.739], [-4.382, 7.104, -14.744], [2.965, 8.44, -14.725], [0.948, 4.446, -14.716], [-3.371, 9.045, -14.044], [-5.369, 5.053, -13.986], [-2.757, 3.742, -13.989], [-0.734, 7.76, -13.986], [-0.066, 2.39, -13.891], [1.931, 6.38, -13.83], [1.612, 9.081, -12.986], [-3.032, 6.364, -12.962], [-5.771, 7.706, -12.974], [-1.095, 10.402, -12.946], [-0.453, 5.102, -12.94], [-3.733, 11.674, -12.93], [-6.669, 5.628, -11.977], [-4.405, 9.438, -11.948], [-1.438, 3.145, -11.946], [-4.059, 4.38, -11.955], [-2.112, 8.363, -11.951], [0.389, 7.147, -11.882], [2.438, 7.614, -11.137], [-1.959, 5.925, -10.206], [-2.104, 10.452, -10.108], [-1.998, 1.86, -9.765], [-6.044, 6.608, -9.693], [2.014, 5.457, -9.562], [-3.918, 6.017, -8.416], [-0.109, 10.014, -8.416], [-0.13, 6.001, -8.322], [-3.881, 9.991, -8.265], [-0.014, 2.001, -8.228], [-4.01, 4.016, -7.092], [-3.91, 7.965, -7.012], [0.002, -0.032, -6.974], [-0.074, 4.033, -6.961], [-0.028, 8.017, -7.06], [-5.981, 4.005, -5.712], [2.014, 4.004, -5.735], [1.976, 8.005, -5.721], [-2.062, 4.003, -5.69], [-1.964, 8.001, -5.676], [-2.001, 10.005, -4.164], [-6.003, 6.003, -4.164], [2.001, 6.003, -4.164], [-2.001, 2.001, -4.164], [-2.001, 6.003, -4.164], [0.0, 10.005, -2.616], [-4.002, 6.003, -2.616], [-4.002, 10.005, -2.616], [0.0, 2.001, -2.616], [0.0, 6.003, -2.616], [-4.002, 4.002, -1.308], [-4.002, 8.004, -1.308], [0.0, 0.0, -1.308], [0.0, 4.002, -1.308], [0.0, 8.004, -1.308], [-6.003, 4.002, 0.0], [2.001, 4.002, 0.0], [2.001, 8.004, 0.0], [-2.001, 4.002, 0.0], [-2.001, 8.004, 0.0], [-2.001, 10.005, 1.549], [-6.003, 6.003, 1.549], [2.001, 6.003, 1.549], [-2.001, 2.001, 1.549], [-2.001, 6.003, 1.549], [0.0, 10.005, 3.098], [-4.002, 6.003, 3.098], [-4.002, 10.005, 3.098], [0.0, 2.001, 3.098], [0.0, 6.003, 3.098], [-4.002, 4.002, 4.406], [-4.002, 8.004, 4.406], [0.0, 0.0, 4.406], [0.0, 4.002, 4.406], [0.0, 8.004, 4.406], [-6.003, 4.026, 5.733], [2.015, 3.977, 5.718], [1.999, 8.004, 5.713], [-2.013, 4.018, 5.702], [-2.01, 7.928, 5.71], [2.109, 5.991, 7.23], [-1.903, 9.951, 7.173], [-2.118, 2.018, 7.216], [-2.073, 5.956, 7.331], [-5.993, 6.021, 7.339], [-0.118, 2.132, 8.703], [0.052, 6.074, 8.781], [-4.028, 2.138, 8.882], [-3.852, 9.979, 8.851], [-4.041, 5.985, 8.963], [0.068, 8.086, 10.008], [-0.336, 4.079, 9.992], [-1.999, 10.774, 10.475], [-3.659, 7.782, 10.479], [2.467, 5.774, 10.644], [0.056, 0.911, 10.706], [-4.33, 5.056, 11.21], [1.373, 3.709, 11.571], [-2.03, 4.326, 11.658], [1.646, 7.715, 11.803], [-1.254, 8.91, 11.838], [-3.729, 10.322, 12.064], [-2.174, 6.797, 12.877], [-1.366, 1.828, 12.911], [-4.025, 3.051, 12.939], [-6.635, 4.409, 12.902], [-4.723, 8.224, 12.964], [0.531, 5.57, 12.987], [0.253, 8.344, 13.811], [2.92, 7.008, 13.89], [-2.378, 9.678, 13.912], [0.929, 2.999, 13.955], [-4.391, 5.66, 14.014], [-1.717, 4.344, 14.087], [-0.042, 1.041, 14.7], [1.967, 5.062, 14.721], [-0.714, 6.401, 14.717], [-2.704, 2.371, 14.723], [-3.351, 7.721, 14.716], [-5.368, 3.715, 14.722], [-1.632, 7.856, 15.078], [1.029, 6.547, 15.084], [-4.294, 9.204, 15.102], [-6.305, 5.191, 15.113], [-0.964, 2.506, 15.127], [-3.641, 3.847, 15.138], [2.069, 8.603, 16.024], [-3.267, 11.274, 16.026], [-0.592, 9.928, 16.022], [-5.259, 7.281, 16.04], [0.086, 4.624, 16.054], [-2.594, 5.954, 16.065], [-2.924, 8.616, 16.905], [-4.934, 4.614, 16.916], [2.41, 5.949, 16.905], [0.416, 1.941, 16.909], [-0.255, 7.286, 16.903], [-2.255, 3.269, 16.921], [-3.965, 6.538, 17.831], [-1.962, 10.541, 17.82], [1.373, 3.868, 17.832], [3.374, 7.874, 17.82], [-1.296, 5.203, 17.835], [0.704, 9.207, 17.821], [-3.706, 10.39, 18.194], [-5.706, 6.389, 18.204], [1.63, 7.722, 18.196], [-0.37, 3.719, 18.206], [-1.038, 9.057, 18.194], [-3.039, 5.051, 18.208], [-4.742, 8.321, 19.116], [-6.74, 4.314, 19.112], [0.595, 5.653, 19.113], [-1.407, 1.649, 19.11], [-2.072, 6.985, 19.116], [-4.076, 2.981, 19.115], [-2.406, 9.652, 19.99], [-4.406, 5.653, 20.0], [2.928, 6.984, 19.988], [0.93, 2.981, 19.999], [0.261, 8.319, 19.991], [-1.741, 4.318, 20.0], [-3.372, 7.721, 20.907], [-5.372, 3.719, 20.909], [1.962, 5.052, 20.904], [-0.038, 1.051, 20.903], [-0.706, 6.389, 20.908], [-2.708, 2.386, 20.908], [-4.296, 9.205, 21.276], [-6.296, 5.201, 21.28], [1.035, 6.538, 21.28], [-0.966, 2.536, 21.279], [-1.63, 7.874, 21.283], [-3.633, 3.867, 21.288], [-5.254, 7.279, 22.198], [-3.256, 11.276, 22.193], [0.068, 4.616, 22.197], [2.068, 8.614, 22.193], [-2.592, 5.947, 22.206], [-0.595, 9.944, 22.206]]}}, {"contact_face": "(001)", "contact_strains_percent": [3.8, 3.7], "area_angstrom2": 80.1, "formula": "B41Ga20In20P47Ti46", "electron_barrier_eV": 0.74, "hole_barrier_eV": 0.99, "interface_energy_J_per_m2": 0.62, "rough_electron_barriers_at_the_semiconductors_upper_and_lower_faces_from_the_field_in_its_middle_eV": [0.34, 1.14], "k_mesh": [4, 4, 1], "largest_force_eV_per_angstrom": 0.052, "relaxation_settled": true, "thickest_mixed_layer_angstrom": 0.2, "contact_atoms": 87, "contact_atoms_over_3.6_angstrom_from_the_semiconductors": 49, "structure_from_the_learned_potential": {"lattice_angstrom": [[4.002, 8.004, 0.0], [-8.004, 4.002, 0.0], [-5.425, -1.704, 36.979]], "species": ["Ti", "Ti", "Ti", "Ti", "B", "B", "B", "B", "B", "B", "B", "B", "Ti", "Ti", "Ti", "Ti", "Ti", "P", "Ti", "Ti", "P", "P", "P", "P", "P", "In", "In", "In", "In", "In", "P", "P", "P", "P", "P", "Ga", "Ga", "Ga", "Ga", "Ga", "P", "P", "P", "P", "P", "In", "In", "In", "In", "In", "P", "P", "P", "P", "P", "Ga", "Ga", "Ga", "Ga", "Ga", "P", "P", "P", "P", "P", "In", "In", "In", "In", "In", "P", "P", "P", "P", "P", "Ga", "Ga", "Ga", "Ga", "Ga", "P", "P", "P", "P", "P", "In", "In", "In", "In", "In", "P", "P", "P", "P", "P", "Ga", "Ga", "Ga", "Ga", "Ga", "P", "P", "P", "P", "Ti", "B", "Ti", "P", "Ti", "P", "Ti", "Ti", "Ti", "Ti", "B", "B", "B", "B", "B", "Ti", "B", "B", "B", "Ti", "Ti", "Ti", "Ti", "Ti", "Ti", "Ti", "B", "B", "B", "B", "B", "B", "B", "B", "Ti", "Ti", "Ti", "Ti", "Ti", "Ti", "Ti", "Ti", "B", "B", "B", "B", "B", "B", "B", "B", "Ti", "Ti", "Ti", "Ti", "Ti", "Ti", "Ti", "Ti", "B", "B", "B", "B", "B", "B", "B", "B", "Ti", "Ti", "Ti", "Ti"], "cartesian_positions_angstrom": [[-2.734, 9.814, -14.64], [-3.709, 2.78, -14.62], [-0.696, 3.797, -14.617], [2.299, 4.786, -14.6], [3.193, 7.052, -14.532], [-5.8, 4.023, -14.529], [-2.772, 5.006, -14.524], [0.202, 6.038, -14.502], [-4.407, 4.84, -13.721], [-7.412, 3.871, -13.693], [-1.413, 5.862, -13.69], [1.622, 6.81, -13.645], [-3.42, 7.012, -13.443], [-6.426, 6.059, -13.395], [-0.535, 8.077, -13.381], [-1.466, 1.055, -13.271], [-5.58, 3.244, -12.347], [-2.743, 9.007, -12.339], [0.343, 5.308, -12.321], [-2.479, 4.199, -12.29], [-0.316, 3.038, -12.29], [-3.517, 2.006, -12.257], [-7.629, 4.28, -11.811], [-4.513, 5.49, -11.808], [1.397, 7.374, -11.779], [-1.952, 6.012, -9.883], [-5.992, 6.724, -9.864], [2.036, 5.655, -9.81], [-2.082, 2.765, -9.79], [-1.972, 8.97, -9.791], [-0.021, 2.055, -8.428], [-3.926, 9.974, -8.385], [-0.036, 9.978, -8.363], [-4.013, 6.039, -8.311], [0.04, 5.994, -8.245], [-4.095, 4.003, -7.051], [-3.998, 8.019, -6.978], [0.021, 0.012, -7.121], [-0.01, 3.994, -6.982], [0.076, 8.016, -6.994], [-6.048, 4.007, -5.721], [2.0, 3.995, -5.686], [2.068, 8.009, -5.722], [-2.052, 3.991, -5.728], [-1.966, 8.011, -5.708], [-2.001, 10.005, -4.164], [-6.003, 6.003, -4.164], [2.001, 6.003, -4.164], [-2.001, 2.001, -4.164], [-2.001, 6.003, -4.164], [0.0, 10.005, -2.616], [-4.002, 6.003, -2.616], [-4.002, 10.005, -2.616], [0.0, 2.001, -2.616], [0.0, 6.003, -2.616], [-4.002, 4.002, -1.308], [-4.002, 8.004, -1.308], [0.0, 0.0, -1.308], [0.0, 4.002, -1.308], [0.0, 8.004, -1.308], [-6.003, 4.002, 0.0], [2.001, 4.002, 0.0], [2.001, 8.004, 0.0], [-2.001, 4.002, 0.0], [-2.001, 8.004, 0.0], [-2.001, 10.005, 1.549], [-6.003, 6.003, 1.549], [2.001, 6.003, 1.549], [-2.001, 2.001, 1.549], [-2.001, 6.003, 1.549], [0.0, 10.005, 3.098], [-4.002, 6.003, 3.098], [-4.002, 10.005, 3.098], [0.0, 2.001, 3.098], [0.0, 6.003, 3.098], [-4.002, 4.002, 4.406], [-4.002, 8.004, 4.406], [0.0, 0.0, 4.406], [0.0, 4.002, 4.406], [0.0, 8.004, 4.406], [-6.006, 4.021, 5.741], [1.991, 3.918, 5.707], [2.011, 7.988, 5.715], [-2.002, 4.037, 5.714], [-1.995, 8.014, 5.74], [1.948, 5.926, 7.179], [-1.96, 2.023, 7.204], [-2.014, 10.032, 7.268], [-2.015, 6.023, 7.291], [-6.017, 5.976, 7.349], [-3.958, 2.008, 8.775], [-4.077, 9.948, 8.765], [0.008, 5.998, 8.824], [-3.997, 6.068, 8.926], [-0.033, 2.021, 8.928], [3.091, 7.973, 9.848], [0.417, 8.02, 10.002], [-3.505, 3.986, 10.017], [0.049, 4.064, 10.254], [-3.844, 8.152, 10.281], [-1.895, 4.971, 11.606], [-5.173, 3.776, 11.664], [-4.146, 10.747, 11.774], [-6.179, 7.375, 11.894], [-4.045, 6.093, 12.135], [-2.893, 8.146, 12.183], [-7.19, 5.026, 12.225], [-1.35, 2.109, 12.225], [1.744, 7.901, 12.292], [-0.987, 8.367, 12.288], [-0.147, 4.114, 13.247], [-3.201, 3.202, 13.249], [-2.221, 10.247, 13.276], [-5.13, 9.141, 13.322], [-5.234, 4.447, 13.549], [-2.218, 5.344, 13.572], [-4.274, 11.394, 13.633], [0.841, 6.273, 13.66], [-3.822, 5.228, 14.361], [-2.826, 7.469, 14.372], [-6.858, 4.238, 14.407], [-0.8, 6.118, 14.408], [2.141, 7.165, 14.471], [-5.934, 6.489, 14.447], [0.08, 8.384, 14.502], [-0.958, 1.419, 14.546], [1.083, 5.385, 15.671], [-1.905, 4.388, 15.626], [-3.905, 10.414, 15.656], [-4.91, 3.418, 15.609], [-4.813, 8.19, 15.69], [0.162, 3.171, 15.722], [-1.83, 9.193, 15.714], [-2.85, 2.18, 15.726], [-0.226, 9.344, 16.63], [-3.209, 8.329, 16.601], [-1.225, 2.334, 16.65], [-6.205, 7.319, 16.617], [1.853, 8.081, 16.75], [-1.139, 7.071, 16.714], [-7.129, 5.086, 16.727], [-4.121, 6.087, 16.7], [-5.129, 9.078, 17.886], [-0.135, 4.08, 17.891], [-2.132, 10.092, 17.883], [-3.143, 3.089, 17.888], [0.782, 6.333, 17.984], [-2.219, 5.335, 17.967], [-4.216, 11.336, 17.978], [-5.216, 4.337, 17.969], [2.169, 7.178, 18.894], [-0.837, 6.181, 18.887], [-6.834, 4.181, 18.885], [-3.837, 5.186, 18.881], [0.079, 8.432, 18.983], [-2.918, 7.429, 18.976], [-0.916, 1.428, 18.981], [-5.914, 6.431, 18.978], [1.08, 5.435, 20.135], [-1.936, 4.438, 20.14], [-3.917, 10.434, 20.133], [-4.91, 3.44, 20.142], [-4.832, 8.174, 20.233], [0.168, 3.175, 20.225], [-1.829, 9.179, 20.231], [-2.833, 2.18, 20.236], [-0.211, 9.333, 21.154], [-3.217, 8.338, 21.143], [-1.213, 2.329, 21.153], [-6.222, 7.332, 21.155], [1.866, 8.115, 21.225], [-1.156, 7.108, 21.231], [-7.137, 5.099, 21.22], [-4.146, 6.11, 21.252]]}, "structure_relaxed_in_r2scan": {"lattice_angstrom": [[4.002, 8.004, 0.0], [-8.004, 4.002, 0.0], [-5.445, -1.716, 36.937]], "species": ["Ti", "Ti", "Ti", "Ti", "B", "B", "B", "B", "B", "B", "B", "B", "Ti", "Ti", "Ti", "Ti", "Ti", "P", "Ti", "Ti", "P", "P", "P", "P", "P", "In", "In", "In", "In", "In", "P", "P", "P", "P", "P", "Ga", "Ga", "Ga", "Ga", "Ga", "P", "P", "P", "P", "P", "In", "In", "In", "In", "In", "P", "P", "P", "P", "P", "Ga", "Ga", "Ga", "Ga", "Ga", "P", "P", "P", "P", "P", "In", "In", "In", "In", "In", "P", "P", "P", "P", "P", "Ga", "Ga", "Ga", "Ga", "Ga", "P", "P", "P", "P", "P", "In", "In", "In", "In", "In", "P", "P", "P", "P", "P", "Ga", "Ga", "Ga", "Ga", "Ga", "P", "P", "P", "P", "Ti", "B", "Ti", "P", "Ti", "P", "Ti", "Ti", "Ti", "Ti", "B", "B", "B", "B", "B", "Ti", "B", "B", "B", "Ti", "Ti", "Ti", "Ti", "Ti", "Ti", "Ti", "B", "B", "B", "B", "B", "B", "B", "B", "Ti", "Ti", "Ti", "Ti", "Ti", "Ti", "Ti", "Ti", "B", "B", "B", "B", "B", "B", "B", "B", "Ti", "Ti", "Ti", "Ti", "Ti", "Ti", "Ti", "Ti", "B", "B", "B", "B", "B", "B", "B", "B", "Ti", "Ti", "Ti", "Ti"], "cartesian_positions_angstrom": [[-2.729, 9.849, -14.62], [-3.694, 2.795, -14.606], [-0.685, 3.787, -14.609], [2.33, 4.814, -14.591], [3.198, 7.066, -14.537], [-5.779, 4.032, -14.526], [-2.765, 5.005, -14.522], [0.213, 6.03, -14.496], [-4.382, 4.853, -13.716], [-7.406, 3.902, -13.69], [-1.4, 5.862, -13.694], [1.613, 6.834, -13.653], [-3.391, 7.034, -13.47], [-6.389, 6.062, -13.449], [-0.54, 8.056, -13.393], [-1.475, 1.069, -13.335], [-5.563, 3.28, -12.338], [-2.742, 9.022, -12.321], [0.268, 5.343, -12.262], [-2.466, 4.193, -12.285], [-0.269, 3.017, -12.291], [-3.529, 1.993, -12.266], [-7.65, 4.418, -11.841], [-4.494, 5.536, -11.818], [1.397, 7.393, -11.781], [-1.94, 5.988, -9.892], [-5.955, 6.749, -9.862], [2.023, 5.636, -9.789], [-2.067, 2.764, -9.778], [-2.008, 8.926, -9.78], [0.006, 2.048, -8.44], [-3.933, 9.977, -8.377], [-0.058, 9.97, -8.389], [-4.004, 6.026, -8.299], [0.03, 5.982, -8.229], [-4.106, 3.989, -7.057], [-3.996, 8.012, -6.979], [0.017, 0.013, -7.119], [-0.006, 3.979, -6.982], [0.064, 8.014, -7.004], [-6.052, 4.006, -5.713], [2.0, 3.993, -5.68], [2.058, 8.01, -5.722], [-2.056, 3.99, -5.731], [-1.969, 8.014, -5.702], [-2.001, 10.005, -4.164], [-6.003, 6.003, -4.164], [2.001, 6.003, -4.164], [-2.001, 2.001, -4.164], [-2.001, 6.003, -4.164], [0.0, 10.005, -2.616], [-4.002, 6.003, -2.616], [-4.002, 10.005, -2.616], [0.0, 2.001, -2.616], [0.0, 6.003, -2.616], [-4.002, 4.002, -1.308], [-4.002, 8.004, -1.308], [0.0, 0.0, -1.308], [0.0, 4.002, -1.308], [0.0, 8.004, -1.308], [-6.003, 4.002, 0.0], [2.001, 4.002, 0.0], [2.001, 8.004, 0.0], [-2.001, 4.002, 0.0], [-2.001, 8.004, 0.0], [-2.001, 10.005, 1.549], [-6.003, 6.003, 1.549], [2.001, 6.003, 1.549], [-2.001, 2.001, 1.549], [-2.001, 6.003, 1.549], [0.0, 10.005, 3.098], [-4.002, 6.003, 3.098], [-4.002, 10.005, 3.098], [0.0, 2.001, 3.098], [0.0, 6.003, 3.098], [-4.002, 4.002, 4.406], [-4.002, 8.004, 4.406], [0.0, 0.0, 4.406], [0.0, 4.002, 4.406], [0.0, 8.004, 4.406], [-6.007, 4.023, 5.737], [1.991, 3.905, 5.706], [2.014, 7.98, 5.724], [-1.998, 4.041, 5.72], [-1.996, 8.014, 5.741], [1.955, 5.907, 7.192], [-1.942, 2.021, 7.217], [-2.016, 10.037, 7.275], [-2.001, 6.028, 7.312], [-6.012, 5.968, 7.371], [-3.947, 2.021, 8.768], [-4.07, 9.949, 8.779], [0.027, 5.999, 8.847], [-3.984, 6.038, 8.933], [-0.023, 2.016, 8.952], [3.101, 7.959, 9.867], [0.437, 8.045, 9.997], [-3.474, 3.967, 10.049], [0.082, 4.048, 10.271], [-3.803, 8.101, 10.25], [-1.898, 4.978, 11.6], [-5.154, 3.788, 11.694], [-4.146, 10.727, 11.793], [-6.188, 7.393, 11.906], [-4.073, 6.117, 12.147], [-2.839, 8.141, 12.173], [-7.191, 5.042, 12.202], [-1.363, 2.123, 12.174], [1.726, 7.905, 12.292], [-0.946, 8.368, 12.309], [-0.176, 4.134, 13.252], [-3.21, 3.225, 13.243], [-2.222, 10.264, 13.291], [-5.174, 9.166, 13.33], [-5.249, 4.451, 13.571], [-2.231, 5.361, 13.572], [-4.277, 11.409, 13.621], [0.832, 6.305, 13.647], [-3.847, 5.244, 14.361], [-2.857, 7.483, 14.35], [-6.87, 4.258, 14.409], [-0.823, 6.138, 14.422], [2.144, 7.195, 14.478], [-5.95, 6.508, 14.413], [0.083, 8.391, 14.505], [-0.961, 1.441, 14.51], [1.057, 5.393, 15.652], [-1.913, 4.39, 15.61], [-3.906, 10.421, 15.641], [-4.916, 3.411, 15.602], [-4.834, 8.2, 15.674], [0.149, 3.178, 15.699], [-1.841, 9.201, 15.698], [-2.856, 2.191, 15.709], [-0.234, 9.348, 16.622], [-3.225, 8.336, 16.582], [-1.23, 2.342, 16.635], [-6.221, 7.328, 16.6], [1.845, 8.092, 16.726], [-1.145, 7.074, 16.693], [-7.141, 5.093, 16.705], [-4.136, 6.1, 16.685], [-5.145, 9.083, 17.859], [-0.141, 4.091, 17.87], [-2.138, 10.105, 17.858], [-3.152, 3.094, 17.867], [0.77, 6.338, 17.958], [-2.23, 5.339, 17.94], [-4.226, 11.341, 17.949], [-5.227, 4.341, 17.943], [2.157, 7.182, 18.87], [-0.846, 6.192, 18.865], [-6.841, 4.188, 18.864], [-3.846, 5.194, 18.856], [0.07, 8.436, 18.954], [-2.932, 7.433, 18.941], [-0.92, 1.43, 18.956], [-5.922, 6.434, 18.95], [1.069, 5.438, 20.115], [-1.945, 4.446, 20.117], [-3.928, 10.431, 20.1], [-4.914, 3.441, 20.115], [-4.84, 8.181, 20.194], [0.157, 3.186, 20.197], [-1.837, 9.181, 20.189], [-2.845, 2.191, 20.209], [-0.219, 9.344, 21.126], [-3.228, 8.338, 21.105], [-1.222, 2.341, 21.12], [-6.232, 7.337, 21.129], [1.878, 8.137, 21.194], [-1.176, 7.111, 21.196], [-7.162, 5.109, 21.181], [-4.156, 6.114, 21.217]]}}], "notes_on_the_results": {"notes": ["in cells 1, 2 and 3 the two interfaces together are rich in the semiconductor's anions, as the search could choose among a face's endings and add atoms; a real contact with fewer to draw on could have another barrier", "in 2 of its 3 cells the two crystals have mixed, so the interface isn't abrupt: the barrier there is that of the mixed layer found, and not of the contact's own crystal and face, and the interface energy includes the heat of that reaction, as far as this thin cell and short search let it go", "the search could add or remove atoms at the chemical potentials given, as if from a reservoir, and the interface energy includes what that gained; had the two crystals been their only source, with pure elements left over or the alloy's proportions shifted, the same cells would give 1.80 J/m², or less if those elements reacted in turn", "along (001) this ordered alloy is a stack of pure planes, and the search tried only three of each face's four endings, so which parent compound's layer meets the contact, and a surplus of up to a plane, may come from that limit or from only a slight preference"]}, "run_times": ["structure search with the learned potential PET-MAD, 4 runs (174 to 259 atoms): 1,087 to 1,701 s each on 16 vCPUs (AMD EPYC).", "r²SCAN relaxation in our DFT code, 3 runs (174 to 210 atoms): 188 to 578 s each on 16 vCPUs (AMD EPYC, Intel Xeon).", "r²SCAN single point in our DFT code (210 atoms): 964 s on 16 vCPUs (AMD EPYC).", "r²SCAN single point in our DFT code (197 atoms): 245 s on 60 vCPUs (AMD EPYC).", "r²SCAN single point in our DFT code (174 atoms): 284 s on 16 vCPUs (AMD EPYC)."]}